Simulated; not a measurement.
{"formula": "Ni2FeSe4", "space_group": "C2/m", "property": "plasma frequency and Fermi velocity", "method": {"name": "r²SCAN", "program": "The DFT code and BoltzTraP2 26.3.1", "known_error": "In our tests on 28 metals, its plasma frequencies missed the measured ones by 13% in the median and were mostly too high, most of all in the magnets Fe and FeSn, at 1.7 and 2.6 times the measured."}, "notes": ["BoltzTraP2 interpolated the bands from 2354 irreducible k-points. The sums over the Fermi surface are at 300 K, without spin–orbit coupling. The plasma frequency is Drude's, unscreened. All electrons are taken to have one mean free path λ, which isn't calculated. Correlations that make electrons heavier are left out.", "These are the figures of the magnetic order that is given, and can change much with that order.", "The remaining notes are on the crystal's structure and ground state.", "A real form can lie above another if it is made at high pressure or temperature. DFT can also misrank two forms, as r²SCAN puts rutile above anatase, and hcp Co above bcc.", "A non-collinear magnetic order, of which none was calculated, may be lower.", "Without a U, r²SCAN can turn an insulating sulfide or selenide with moments into a metal, as r²SCAN did GaV₄S₈ in our tests, though most such metals had no gap in HSE06 either.", "r²SCAN can give a metal moments that are too large, or that the real one lacks, and can choose the wrong order."], "caution": "The crystal's structure or ground state is in some doubt; see the notes after the results.", "structure": {"cell": {"a": 12.663, "b": 3.611, "c": 6.262, "beta": 119.21}, "sites": [["Ni", "4i", 0.2586, 0, 0.2729], ["Fe", "2a", 0, 0, 0], ["Se", "4i", 0.1264, 0, 0.4553], ["Se", "4i", 0.3645, 0, 0.0294]], "relaxed_in": "r²SCAN", "starting_structure": "a calculated one from the Alexandria database"}, "values": {"plasma_frequency_eV": 3.02, "rms_fermi_velocity_1e5_m_per_s": 3.75, "resistivity_times_mean_free_path_1e-16_ohm_m2": 22.5, "lowest_plasma_frequency_eV": 2.36, "highest_plasma_frequency_eV": 3.6, "resistivity_times_mean_free_path_along_best_axis_1e-16_ohm_m2": 17.1, "resistivity_times_mean_free_path_along_worst_axis_1e-16_ohm_m2": 35.4, "spin_polarisation_of_current_percent": -48}, "ground_state": {"method": "r²SCAN", "program": "dft", "energy_above_hull_meV_per_atom": 48, "magnetic_order": "ferrimagnetic"}, "notes_on_the_results": {"notes": ["The plasma frequency is 3.60 eV at 30° from the normal to the ab plane, 2.99 along b and 2.36 at 11° from [10−1], with a root mean square of 3.02.", "The resistivity times λ is 17.1 × 10⁻¹⁶ Ω m² at 28° from the normal to the ab plane, 21.5 along b and 35.4 at 8° from [10−1], with a harmonic mean of 22.5.", "The mean plasma frequency is 1.54 eV for the majority spin and 2.60 eV for the minority spin, which add in squares. In these sums the two spins have 0.07 and 0.37 states per eV and atom, with root-mean-square velocities of 4.67 and 3.53 × 10⁵ m/s. With one relaxation time, the current's spin polarisation is 48%, in favour of the minority spin.", "The remaining notes are on the crystal's structure and ground state.", "The crystal's relaxation moved far from the starting structure.", "The crystal's relaxation began in space group P-1 with 7 atoms in the primitive cell, and ended within 0.03 Å of the higher symmetry of space group C2/m.", "Another structure of this formula, one built by analogy in space group Fd-3m, lies 44 meV per atom below the crystal."]}, "run_times": {"this_property": ["r²SCAN single point with band energies, 8 runs (7 atoms, 768 k-points, spin-polarised): from 22 s (bands at 446 k-points) to 84 s (bands at 320 k-points) on 16 vCPUs, summing to 6.3 min.", "BoltzTraP2, band interpolation and Boltzmann transport, 3 runs (7 atoms): from 5 s (11 bands, 309 irreducible k-points) to 23 s (12 bands, 2,354 irreducible k-points) on 4 vCPUs (Intel Xeon), summing to 35 s.", "Together these used 1.7 vCPU-hours."]}}